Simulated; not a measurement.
{"formula": "La2YSn", "space_group": "P4/mmm", "property": "plasma frequency and Fermi velocity", "method": {"name": "r²SCAN", "program": "The DFT code and BoltzTraP2 26.3.1", "known_error": "In our tests on 28 metals, its plasma frequencies missed the measured ones by 13% in the median and were mostly too high, most of all in the magnets Fe and FeSn, at 1.7 and 2.6 times the measured."}, "notes": ["BoltzTraP2 interpolated the bands from 168 irreducible k-points. The sums over the Fermi surface are at 300 K, without spin–orbit coupling. The plasma frequency is Drude's, unscreened. All electrons are taken to have one mean free path λ, which isn't calculated. Correlations that make electrons heavier are left out."], "values": {"plasma_frequency_eV": 3.52, "rms_fermi_velocity_1e5_m_per_s": 3.87, "resistivity_times_mean_free_path_1e-16_ohm_m2": 16.0, "lowest_plasma_frequency_eV": 3.44, "highest_plasma_frequency_eV": 3.69, "resistivity_times_mean_free_path_along_best_axis_1e-16_ohm_m2": 14.6, "resistivity_times_mean_free_path_along_worst_axis_1e-16_ohm_m2": 16.8}, "structure": {"cell": {"a": 4.856, "c": 5.203}, "sites": [["La", "2e", 0, 0.5, 0.5], ["Y", "1a", 0, 0, 0], ["Sn", "1c", 0.5, 0.5, 0]], "relaxed_in": "r²SCAN", "starting_structure": "a calculated one from the Alexandria database"}, "ground_state": {"method": "r²SCAN", "program": "dft", "energy_above_hull_meV_per_atom": 68, "magnetic_order": "none"}, "notes_on_the_results": {"notes": ["The plasma frequency is 3.44 eV in the ab plane and 3.69 along c, with a root mean square of 3.52. On their own k-mesh, these sums have 0.97 states per eV and atom at the Fermi level.", "The resistivity times λ is 16.8 × 10⁻¹⁶ Ω m² in the ab plane and 14.6 along c, with a harmonic mean of 16.0."]}, "run_times": {"this_property": ["r²SCAN single point with band energies, 3 runs (4 atoms, 360 k-points): from 7 s (bands at 70 k-points) to 14 s (bands at 320 k-points) on 4 vCPUs (AMD EPYC), summing to 28 s.", "BoltzTraP2, band interpolation and Boltzmann transport, 2 runs (4 atoms, 6 bands): 3 s (70 irreducible k-points) and 4 s (168 irreducible k-points) on 4 vCPUs (AMD EPYC).", "Together these used 2.3 vCPU-minutes."]}}